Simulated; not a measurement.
{"formula": "Ni3Ge", "space_group": "Pm-3m", "property": "phonon spectrum", "method": {"name": "harmonic phonons by finite displacements in r²SCAN", "program": "The DFT code for the forces and phonopy 4.13 for the interpolation, with our own scripts for the force constants and sums", "known_error": "In our tests on crystals that r²SCAN makes metals without moments, the entropy at 298 K was typically 2% from the measured one and at worst 13% too low (13 crystals), the highest optical frequency at Γ, without any longitudinal shift, typically 4% and at worst 14% (14), and the zone's boundary wasn't tested."}, "notes": ["The force constants are from frozen waves at 4 distinct wavevectors, on a superlattice that is at least 7 Å across.", "The electrons are smeared by 0.15 eV, which weakens any anomaly that comes from the Fermi surface.", "On a superlattice under 10 Å across the displacements may be off by 5% or more, since it has few of the long waves on which they rest.", "The sums over the modes are given whether or not the crystal survives to each temperature, and leave out anharmonicity, thermal expansion and the electrons' part.", "The k-points can move a metal's low modes far: in our tests a denser mesh raised one by half in one metal, and made a large imaginary one real in another.", "An instability that the Fermi surface causes between the calculated wavevectors could be missed, as could a weak one to a uniform strain.", "The Debye temperature is that of a Debye spectrum with the same mean frequency, and can lie far from the usual one, which rests on the sound waves.", "The dispersion's lines are in the reciprocal axes of the conventional cell, and run from Γ up to the wave that doubles the primitive cell. A point with * is interpolated, which is least sure for the lowest branches, and can make a real mode imaginary. On a superlattice under 10 Å across, a low mode with * can be off by half or more, as one was in our test of HfVGe."], "caution": "The crystal's structure or ground state is in some doubt; see the notes after the results.", "structure": {"cell": {"a": 3.533}, "sites": [["Ni", "3c", 0, 0.5, 0.5], ["Ge", "1a", 0, 0, 0]], "relaxed_in": "r²SCAN", "starting_structure": "a calculated one from the Materials Project"}, "values": {"has_imaginary_modes": false, "highest_frequency_cm-1": 311, "optical_frequencies_at_gamma_cm-1": [170, 170, 170, 198, 198, 198, 297, 297, 297], "frequencies_at_zone_boundary_cm-1": {"R": [92, 92, 92, 130, 130, 130, 164, 164, 293, 293, 293, 311], "M": [98, 149, 149, 165, 174, 191, 191, 230, 236, 236, 269, 278], "X": [135, 135, 141, 141, 194, 207, 215, 218, 218, 236, 271, 271]}, "dispersion_cm-1": {"(ζ, 0, 0)": {"ζ = 0": [0, 0, 0, 170, 170, 170, 198, 198, 198, 297, 297, 297], "ζ = 1/8*": [40, 40, 66, 172, 172, 177, 197, 198, 198, 293, 294, 294], "ζ = 1/4*": [78, 78, 127, 170, 170, 191, 196, 202, 202, 280, 286, 286], "ζ = 3/8*": [111, 111, 158, 158, 179, 194, 204, 212, 212, 259, 276, 276], "ζ = 1/2": [135, 135, 141, 141, 194, 207, 215, 218, 218, 236, 271, 271]}, "(ζ, ζ, 0)": {"ζ = 0": [0, 0, 0, 170, 170, 170, 198, 198, 198, 297, 297, 297], "ζ = 1/8*": [50, 56, 94, 174, 176, 177, 191, 197, 205, 287, 291, 294], "ζ = 1/4*": [89, 108, 168, 171, 174, 182, 185, 195, 232, 263, 274, 286], "ζ = 3/8*": [106, 145, 151, 158, 178, 188, 192, 220, 242, 249, 259, 280], "ζ = 1/2": [98, 149, 149, 165, 174, 191, 191, 230, 236, 236, 269, 278]}, "(ζ, ζ, ζ)": {"ζ = 0": [0, 0, 0, 170, 170, 170, 198, 198, 198, 297, 297, 297], "ζ = 1/8*": [62, 62, 116, 175, 175, 181, 185, 204, 204, 284, 284, 295], "ζ = 1/4*": [101, 101, 150, 165, 165, 178, 212, 212, 216, 265, 265, 296], "ζ = 3/8*": [107, 107, 111, 142, 142, 152, 179, 179, 274, 282, 282, 304], "ζ = 1/2": [92, 92, 92, 130, 130, 130, 164, 164, 293, 293, 293, 311]}}, "density_of_states": {"bin_width_cm-1": 20, "percent_of_modes": [0, 0, 0, 1, 3, 8, 7, 12, 16, 11, 7, 6, 8, 11, 9, 1]}, "mean_frequency_cm-1": 194, "mean_frequency_by_element_cm-1": {"Ni": 200, "Ge": 174}, "debye_temperature_of_the_mean_frequency_K": 372, "widest_gap_cm-1": 0, "zero_point_energy_meV_per_atom": 36.0, "vibrational_free_energy_meV_per_atom": {"50 K": 36, "100 K": 34, "200 K": 19, "298 K": -6, "600 K": -126, "1000 K": -343}, "vibrational_entropy_J_per_K_mol_atoms": {"50 K": 1.5, "100 K": 7.7, "200 K": 20.1, "298 K": 28.9, "600 K": 45.7, "1000 K": 58.2}, "isochoric_heat_capacity_J_per_K_mol_atoms": {"50 K": 4.5, "100 K": 13.8, "200 K": 21.1, "298 K": 23.1, "600 K": 24.5, "1000 K": 24.8}, "isochoric_specific_heat_at_298_K_J_per_g_K": 0.371, "mean_on_site_force_constant_N_per_m": {"Ni": 153, "Ge": 138}, "rms_displacement_along_one_axis_at_298_K_Å": {"Ni": 0.07, "Ge": 0.067}, "rms_displacement_along_one_axis_at_0_K_Å": {"Ni": 0.04, "Ge": 0.038}}, "ground_state": {"method": "r²SCAN", "program": "dft", "energy_above_hull_meV_per_atom": 0, "magnetic_order": "none"}, "notes_on_the_results": {"notes": ["The zone's boundary is listed only where a wave doubles the cell. The softest mode there has 100% of its kinetic energy on Ni. Ni moves furthest.", "The spectrum has no gap wider than 6 cm⁻¹.", "The remaining notes are on the crystal's structure and ground state.", "Learned potentials relaxed some other structures of this formula and put them higher, and DFT didn't calculate them, so one may still be lower."]}, "run_times": {"this_property": ["r²SCAN single point (4 atoms, 3,456 k-points, spin-polarised): 50 s on 4 vCPUs (AMD EPYC).", "r²SCAN single point, 6 runs (spin-polarised): from 5.7 min (4 atoms, 3,456 k-points) to 21 min (8 atoms, 1,728 k-points) on 16 vCPUs (AMD EPYC), summing to 62 min.", "phonopy, phonon spectrum and thermal properties from given force constants (4 atoms): 2 s on 4 vCPUs (Intel Xeon).", "phonopy, phonon density of states from given force constants (4 atoms): 1 s on 4 vCPUs (Intel Xeon).", "phonopy, phonon dispersion from given force constants (4 atoms): 1 s on 4 vCPUs (Intel Xeon).", "Together these used 16 vCPU-hours."]}}